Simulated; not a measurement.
{"material": "amorphous Ti₀.₆Al₀.₄O₁.₈ on SiGe", "family": "amorphous insulators on silicon, germanium and other cubic channels", "design": {"channel": "SiGe", "host": "Ti", "guest": "Al", "share": 0.4, "nitrogen": 0}, "what": "one periodic stack of amorphous Ti₀.₆Al₀.₄O₁.₈ and SiGe(001), with two interfaces", "formula": "Al18Ti27Ge44O97Si44", "method": "A stack is periodic, with two abrupt interfaces on SiGe(001), and has no native oxide, interlayer, hydrogen or fixed charge. The insulator has just enough extra anions to take the electrons of the faces' cut bonds. The channel is an unstrained, ordered cell of eight atoms, and not a random alloy. The insulator was melted and quenched between the faces by the learned potential PET-MAD, with every mass set to 25 u, under restraints that keep the channel whole, its back bonds free of anions, the anions apart and the film unpolarised. Then r²SCAN relaxed it for up to about eight steps at one k-point, with the channel's inner planes held, and lined up the two sides by the potentials at their atoms. The insulator's edges are medians over 6 cells of the glass alone, which PET-MAD quenched and r²SCAN relaxed. They are from PBE0 with 1/ε∞ of exact exchange, in one snapshot of PET-MAD's zero-point and 300 K vibrations. The channel's edges are HSE06's at r²SCAN's lattice, with the valence edge raised as spin–orbit coupling raises r²SCAN's. The code is our DFT code, but for the channel's lattice and spin–orbit shift and the glass's ε∞, which are VASP's.", "check_against_measurements": {"summary": "This method failed its check, against internal photoemission from one group on 12 channels and photoemission from seven groups on silicon. Between channels, a change in the insulator's conduction edge over the channel's valence edge was 0.68 eV off (root mean square), where 0.5 was allowed and predicting no change gives 0.70. A change of insulator was 0.69 eV off for electrons, against 0.64, and 0.87 for holes, against 0.92. Without silica, both were about twice as far off as predicting no change. Against internal photoemission, the conduction edges of insulators other than silica lay 0.5 eV too low on silicon, on average, and 0.5 eV too high on germanium. Barriers for holes were 0.7 eV too high on average, and Al₂O₃'s and HfO₂'s on silicon 0.9 to 2.3 eV too high. Nine of the alloy channels weren't compared, SiGe among them. The channel's gap, which the barrier for electrons subtracts, is unchecked, as are the density, the permittivity and the bonds.", "properties": {}}, "caveats": ["The potential feels no long-range field, and it sets where the ions near the interface end up, and so the interface's dipole. Melting eight pairs again in r²SCAN moved their mean barriers by up to 0.7 eV, and the standard errors leave that out.", "A stack has a gap if r²SCAN gives it over 0.3 eV at its one k-point. The others are averaged in, and the mean is unsound if they are the majority.", "By our own rule, a cell is partly crystallised if its cations' strongest Bragg peak is over half a perfect crystal's. Glassy ones have 0.15 to 0.4 of it, and some lie between.", "The hybrid's gaps of these glasses can miss those of real films by about 2 eV either way. Silica's is 9.9 eV against a measured 8.9 (Afanas'ev and Stesmans, 2000)."], "this_stack": {"electron_barrier_ev": 0.656, "hole_barrier_ev": 3.81, "r2scan_gap_at_one_k_point_ev": 0.593}, "mean_of_all_stacks": {"electron_barrier_ev": 0.784, "hole_barrier_ev": 3.682, "percent_with_a_gap": 80.0}, "partly_crystallised": false, "strongest_bragg_peak_of_the_cations": 0.289, "mean_atom_of_the_channel_faces": {"bonds_to_insulator_anions": 2.0, "bonds_to_insulator_cations": 0.0, "bonds_along_the_face": 0.0, "share_with_under_four_bonds": 0.062}, "largest_force_left_ev_angstrom": 0.089, "quench_ps": 14.1, "structure_from_learned_potential": {"lattice_angstrom": [[11.106, 0.0, 0.0], [0.0, 11.106, 0.0], [0.0, 0.0, 30.889]], "sites_fractional": [["Si", 0.0273, 0.9496, 0.4698], ["Ge", 0.1938, 0.202, 0.4444], ["Si", 0.9572, 0.4412, 0.4599], ["Ge", 0.2651, 0.7508, 0.4457], ["Si", 0.5462, 0.0444, 0.4522], ["Ge", 0.7491, 0.25, 0.4335], ["Si", 0.4832, 0.484, 0.4681], ["Ge", 0.7788, 0.8084, 0.4512], ["Si", 0.0973, 0.3667, 0.4051], ["Ge", 0.3809, 0.1235, 0.4087], ["Si", 0.1222, 0.8737, 0.4071], ["Ge", 0.3937, 0.609, 0.4085], ["Si", 0.6067, 0.388, 0.4038], ["Ge", 0.8984, 0.1124, 0.4026], ["Si", 0.6264, 0.8933, 0.4035], ["Ge", 0.8817, 0.6222, 0.4156], ["Si", 0.9979, 0.2477, 0.3556], ["Ge", 0.25, 0.0003, 0.3615], ["Si", 0.0011, 0.7436, 0.3632], ["Ge", 0.2432, 0.4961, 0.3633], ["Si", 0.5001, 0.252, 0.3599], ["Ge", 0.7537, 0.0069, 0.3576], ["Si", 0.5067, 0.7513, 0.3619], ["Ge", 0.7473, 0.5072, 0.3627], ["Si", 0.1223, 0.125, 0.3146], ["Ge", 0.3778, 0.375, 0.3146], ["Si", 0.1223, 0.625, 0.3146], ["Ge", 0.3778, 0.875, 0.3146], ["Si", 0.6223, 0.125, 0.3146], ["Ge", 0.8778, 0.375, 0.3146], ["Si", 0.6223, 0.625, 0.3146], ["Ge", 0.8778, 0.875, 0.3146], ["Si", 0.0027, 0.0, 0.2697], ["Ge", 0.2472, 0.25, 0.2697], ["Si", 0.0027, 0.5, 0.2697], ["Ge", 0.2472, 0.75, 0.2697], ["Si", 0.5027, 0.0, 0.2697], ["Ge", 0.7472, 0.25, 0.2697], ["Si", 0.5027, 0.5, 0.2697], ["Ge", 0.7472, 0.75, 0.2697], ["Si", 0.1223, 0.375, 0.2247], ["Ge", 0.3778, 0.125, 0.2247], ["Si", 0.1223, 0.875, 0.2247], ["Ge", 0.3778, 0.625, 0.2247], ["Si", 0.6223, 0.375, 0.2247], ["Ge", 0.8778, 0.125, 0.2247], ["Si", 0.6223, 0.875, 0.2247], ["Ge", 0.8778, 0.625, 0.2247], ["Si", 0.0027, 0.25, 0.1798], ["Ge", 0.2472, 0.0, 0.1798], ["Si", 0.0027, 0.75, 0.1798], ["Ge", 0.2472, 0.5, 0.1798], ["Si", 0.5027, 0.25, 0.1798], ["Ge", 0.7472, 0.0, 0.1798], ["Si", 0.5027, 0.75, 0.1798], ["Ge", 0.7472, 0.5, 0.1798], ["Si", 0.1223, 0.125, 0.1348], ["Ge", 0.3778, 0.375, 0.1348], ["Si", 0.1223, 0.625, 0.1348], ["Ge", 0.3778, 0.875, 0.1348], ["Si", 0.6223, 0.125, 0.1348], ["Ge", 0.8778, 0.375, 0.1348], ["Si", 0.6223, 0.625, 0.1348], ["Ge", 0.8778, 0.875, 0.1348], ["Si", 0.0016, 0.0001, 0.0908], ["Ge", 0.2506, 0.2501, 0.0897], ["Si", 0.0023, 0.4995, 0.0909], ["Ge", 0.2489, 0.7544, 0.0897], ["Si", 0.5031, 0.9961, 0.0893], ["Ge", 0.7488, 0.2502, 0.0893], ["Si", 0.5066, 0.4959, 0.0891], ["Ge", 0.7473, 0.7496, 0.0881], ["Si", 0.1213, 0.3757, 0.0469], ["Ge", 0.3809, 0.1228, 0.0452], ["Si", 0.1185, 0.8794, 0.0455], ["Ge", 0.388, 0.6316, 0.0473], ["Si", 0.6287, 0.3721, 0.042], ["Ge", 0.8839, 0.1274, 0.0457], ["Si", 0.6163, 0.8694, 0.0419], ["Ge", 0.887, 0.6273, 0.0456], ["Si", 0.0164, 0.2417, 0.0013], ["Ge", 0.2218, 0.0287, 0.0013], ["Si", 0.0173, 0.7407, 0.0004], ["Ge", 0.2281, 0.5331, 0.0088], ["Si", 0.5252, 0.2223, 0.0016], ["Ge", 0.7397, 0.0123, 0.0016], ["Si", 0.5266, 0.7177, 0.9958], ["Ge", 0.7522, 0.5151, 0.998], ["Ti", 0.445, 0.6828, 0.8932], ["O", 0.2663, 0.671, 0.8939], ["O", 0.3868, 0.1459, 0.844], ["O", 0.1335, 0.5344, 0.6543], ["O", 0.7294, 0.8838, 0.6518], ["Ti", 0.8497, 0.458, 0.6388], ["O", 0.1869, 0.9143, 0.7781], ["O", 0.6163, 0.1236, 0.6508], ["Al", 0.0356, 0.6497, 0.7496], ["O", 0.7374, 0.5141, 0.7773], ["Al", 0.7575, 0.6768, 0.7698], ["O", 0.2373, 0.9663, 0.864], ["Ti", 0.2164, 0.6732, 0.8319], ["O", 0.321, 0.3458, 0.8935], ["O", 0.3846, 0.8035, 0.7435], ["O", 0.128, 0.2948, 0.8083], ["O", 0.8449, 0.0824, 0.6428], ["O", 0.8202, 0.5126, 0.9413], ["O", 0.8809, 0.9335, 0.4641], ["O", 0.4413, 0.3767, 0.6064], ["Al", 0.3663, 0.6814, 0.5379], ["Ti", 0.5025, 0.3544, 0.9136], ["Al", 0.2085, 0.8027, 0.7287], ["Ti", 0.2748, 0.259, 0.8476], ["O", 0.8939, 0.5618, 0.8539], ["O", 0.0609, 0.6954, 0.5828], ["O", 0.1117, 0.1433, 0.9815], ["O", 0.503, 0.9814, 0.4962], ["O", 0.8109, 0.616, 0.5385], ["O", 0.0011, 0.0679, 0.8162], ["O", 0.9102, 0.3274, 0.8741], ["O", 0.6254, 0.1233, 0.9815], ["O", 0.5955, 0.5624, 0.5797], ["O", 0.8379, 0.8069, 0.8735], ["O", 0.9094, 0.7035, 0.7835], ["Ti", 0.5576, 0.4691, 0.6236], ["O", 0.2486, 0.9869, 0.9483], ["O", 0.528, 0.545, 0.6778], ["Ti", 0.7497, 0.2152, 0.6605], ["O", 0.7197, 0.6735, 0.7157], ["Ti", 0.2364, 0.9835, 0.6405], ["O", 0.3061, 0.6573, 0.59], ["O", 0.042, 0.2867, 0.71], ["O", 0.7852, 0.2573, 0.7146], ["O", 0.6359, 0.6828, 0.892], ["O", 0.1788, 0.9952, 0.567], ["Al", 0.9428, 0.4126, 0.9222], ["O", 0.7737, 0.9812, 0.945], ["O", 0.2195, 0.4194, 0.5633], ["O", 0.4016, 0.9847, 0.6296], ["O", 0.2532, 0.9488, 0.6995], ["Ti", 0.3734, 0.004, 0.7426], ["O", 0.3773, 0.5407, 0.5081], ["O", 0.6618, 0.7658, 0.8039], ["O", 0.6072, 0.5457, 0.4853], ["O", 0.1543, 0.8487, 0.6267], ["O", 0.6014, 0.2286, 0.8959], ["Ti", 0.6308, 0.0735, 0.911], ["O", 0.3353, 0.3643, 0.8052], ["O", 0.6496, 0.144, 0.4627], ["O", 0.0314, 0.4595, 0.5041], ["O", 0.1351, 0.1834, 0.8787], ["Al", 0.5837, 0.8877, 0.5298], ["O", 0.0644, 0.7549, 0.7101], ["O", 0.6978, 0.7995, 0.5023], ["O", 0.5083, 0.99, 0.7102], ["O", 0.1866, 0.6754, 0.772], ["O", 0.1035, 0.0799, 0.4808], ["Ti", 0.4417, 0.6931, 0.698], ["Al", 0.7055, 0.7302, 0.6636], ["Al", 0.1504, 0.0452, 0.9095], ["O", 0.3834, 0.6815, 0.8242], ["O", 0.6559, 0.9581, 0.5738], ["Al", 0.3852, 0.3165, 0.7537], ["O", 0.5423, 0.7778, 0.6633], ["O", 0.8813, 0.8164, 0.5855], ["O", 0.7959, 0.6274, 0.6306], ["Al", 0.6727, 0.8184, 0.8612], ["Ti", 0.605, 0.5075, 0.7349], ["O", 0.4475, 0.2754, 0.9622], ["Ti", 0.7969, 0.9504, 0.6025], ["Ti", 0.1054, 0.9408, 0.8259], ["O", 0.1244, 0.6462, 0.989], ["O", 0.2999, 0.4916, 0.9608], ["O", 0.0509, 0.8643, 0.5122], ["O", 0.0527, 0.2452, 0.5672], ["O", 0.4388, 0.9518, 0.7978], ["O", 0.5095, 0.626, 0.7547], ["O", 0.8459, 0.349, 0.4679], ["O", 0.4502, 0.525, 0.8911], ["Ti", 0.5494, 0.9717, 0.6545], ["Al", 0.9281, 0.7108, 0.8418], ["O", 0.3587, 0.1623, 0.7466], ["O", 0.9501, 0.0211, 0.5778], ["Ti", 0.6562, 0.6386, 0.5302], ["Al", 0.1837, 0.4351, 0.7853], ["Ti", 0.174, 0.1433, 0.5422], ["O", 0.6801, 0.9814, 0.8673], ["O", 0.9539, 0.4892, 0.5911], ["Al", 0.2962, 0.3245, 0.6024], ["O", 0.8981, 0.2927, 0.6332], ["O", 0.9402, 0.3116, 0.9657], ["Al", 0.8953, 0.8944, 0.919], ["Al", 0.6862, 0.5401, 0.9076], ["O", 0.4581, 0.7404, 0.9506], ["O", 0.4999, 0.8322, 0.8592], ["O", 0.2791, 0.766, 0.5009], ["Ti", 0.1862, 0.6743, 0.6271], ["O", 0.2171, 0.269, 0.4968], ["O", 0.9453, 0.8002, 0.9611], ["O", 0.1159, 0.1011, 0.6435], ["O", 0.2889, 0.704, 0.6805], ["Ti", 0.4832, 0.7799, 0.795], ["O", 0.4361, 0.3504, 0.4818], ["O", 0.8918, 0.3108, 0.7943], ["O", 0.5089, 0.7515, 0.5417], ["O", 0.6838, 0.4409, 0.8625], ["O", 0.6499, 0.6408, 0.9897], ["O", 0.6935, 0.3803, 0.6401], ["Ti", 0.4063, 0.9881, 0.8594], ["Ti", 0.1536, 0.4014, 0.6886], ["O", 0.478, 0.0179, 0.9112], ["Ti", 0.9847, 0.1497, 0.6163], ["O", 0.1806, 0.5187, 0.8366], ["Al", 0.312, 0.3901, 0.5155], ["Ti", 0.0517, 0.8716, 0.5705], ["O", 0.0736, 0.775, 0.8421], ["Ti", 0.0037, 0.223, 0.8359], ["O", 0.2662, 0.4137, 0.7331], ["O", 0.0479, 0.4888, 0.7551], ["Ti", 0.9161, 0.3517, 0.7349], ["Ti", 0.2415, 0.5005, 0.9065], ["Al", 0.9021, 0.6517, 0.5834], ["O", 0.0878, 0.4719, 0.9174], ["O", 0.2326, 0.3101, 0.6525], ["O", 0.0148, 0.9761, 0.8989], ["O", 0.8851, 0.4765, 0.6942], ["O", 0.5293, 0.3703, 0.7423], ["O", 0.3027, 0.1956, 0.5702], ["Al", 0.0564, 0.409, 0.557], ["O", 0.6031, 0.4459, 0.9438], ["Ti", 0.8154, 0.4341, 0.8315]]}, "structure_after_r2scan": {"lattice_angstrom": [[11.106, 0.0, 0.0], [0.0, 11.106, 0.0], [0.0, 0.0, 30.889]], "sites_fractional": [["Si", 0.0256, 0.951, 0.4656], ["Ge", 0.1973, 0.2037, 0.4444], ["Si", 0.9595, 0.4397, 0.4577], ["Ge", 0.2704, 0.7494, 0.4472], ["Si", 0.5485, 0.0415, 0.4502], ["Ge", 0.7611, 0.239, 0.4329], ["Si", 0.5085, 0.4662, 0.4515], ["Ge", 0.7771, 0.8035, 0.4491], ["Si", 0.0995, 0.3643, 0.4041], ["Ge", 0.38, 0.1221, 0.4093], ["Si", 0.1252, 0.8651, 0.4065], ["Ge", 0.3962, 0.6107, 0.4074], ["Si", 0.6235, 0.3695, 0.3988], ["Ge", 0.9088, 0.1055, 0.4028], ["Si", 0.6287, 0.8912, 0.4021], ["Ge", 0.8811, 0.6205, 0.4162], ["Si", 0.9965, 0.246, 0.3554], ["Ge", 0.2498, 0.9977, 0.3616], ["Si", 0.9997, 0.7413, 0.3626], ["Ge", 0.2445, 0.4972, 0.3629], ["Si", 0.4956, 0.2464, 0.3585], ["Ge", 0.7562, 0.0078, 0.3574], ["Si", 0.5062, 0.7521, 0.3607], ["Ge", 0.751, 0.5078, 0.3613], ["Si", 0.1223, 0.125, 0.3146], ["Ge", 0.3778, 0.375, 0.3146], ["Si", 0.1223, 0.625, 0.3146], ["Ge", 0.3778, 0.875, 0.3146], ["Si", 0.6223, 0.125, 0.3146], ["Ge", 0.8778, 0.375, 0.3146], ["Si", 0.6223, 0.625, 0.3146], ["Ge", 0.8778, 0.875, 0.3146], ["Si", 0.0027, 0.0, 0.2697], ["Ge", 0.2472, 0.25, 0.2697], ["Si", 0.0027, 0.5, 0.2697], ["Ge", 0.2472, 0.75, 0.2697], ["Si", 0.5027, 0.0, 0.2697], ["Ge", 0.7472, 0.25, 0.2697], ["Si", 0.5027, 0.5, 0.2697], ["Ge", 0.7472, 0.75, 0.2697], ["Si", 0.1223, 0.375, 0.2247], ["Ge", 0.3778, 0.125, 0.2247], ["Si", 0.1223, 0.875, 0.2247], ["Ge", 0.3778, 0.625, 0.2247], ["Si", 0.6223, 0.375, 0.2247], ["Ge", 0.8778, 0.125, 0.2247], ["Si", 0.6223, 0.875, 0.2247], ["Ge", 0.8778, 0.625, 0.2247], ["Si", 0.0027, 0.25, 0.1798], ["Ge", 0.2472, 0.0, 0.1798], ["Si", 0.0027, 0.75, 0.1798], ["Ge", 0.2472, 0.5, 0.1798], ["Si", 0.5027, 0.25, 0.1798], ["Ge", 0.7472, 0.0, 0.1798], ["Si", 0.5027, 0.75, 0.1798], ["Ge", 0.7472, 0.5, 0.1798], ["Si", 0.1223, 0.125, 0.1348], ["Ge", 0.3778, 0.375, 0.1348], ["Si", 0.1223, 0.625, 0.1348], ["Ge", 0.3778, 0.875, 0.1348], ["Si", 0.6223, 0.125, 0.1348], ["Ge", 0.8778, 0.375, 0.1348], ["Si", 0.6223, 0.625, 0.1348], ["Ge", 0.8778, 0.875, 0.1348], ["Si", 0.9997, 0.0007, 0.0903], ["Ge", 0.2494, 0.2514, 0.0896], ["Si", 0.0003, 0.5012, 0.0908], ["Ge", 0.2485, 0.7553, 0.0894], ["Si", 0.5009, 0.9968, 0.0889], ["Ge", 0.747, 0.2507, 0.0893], ["Si", 0.5048, 0.4969, 0.0889], ["Ge", 0.7456, 0.7504, 0.0882], ["Si", 0.1186, 0.3765, 0.0465], ["Ge", 0.3779, 0.123, 0.0443], ["Si", 0.1175, 0.8796, 0.0446], ["Ge", 0.3852, 0.6306, 0.046], ["Si", 0.6259, 0.3713, 0.0412], ["Ge", 0.8802, 0.1277, 0.0447], ["Si", 0.6152, 0.8699, 0.0409], ["Ge", 0.8849, 0.6293, 0.0446], ["Si", 0.0141, 0.2422, 0.0013], ["Ge", 0.219, 0.0283, 0.0002], ["Si", 0.017, 0.7413, 0.9993], ["Ge", 0.2244, 0.5322, 0.0079], ["Si", 0.5214, 0.2224, 0.0005], ["Ge", 0.7356, 0.0133, 0.0005], ["Si", 0.5253, 0.7176, 0.9955], ["Ge", 0.7486, 0.5153, 0.9979], ["Ti", 0.4436, 0.6818, 0.8933], ["O", 0.2638, 0.6708, 0.8912], ["O", 0.3812, 0.1429, 0.8417], ["O", 0.1283, 0.5293, 0.652], ["O", 0.7259, 0.8827, 0.6506], ["Ti", 0.8486, 0.4554, 0.6372], ["O", 0.1853, 0.9152, 0.7749], ["O", 0.6162, 0.1194, 0.6478], ["Al", 0.0338, 0.6479, 0.7471], ["O", 0.7351, 0.5134, 0.775], ["Al", 0.7551, 0.6755, 0.7676], ["O", 0.2332, 0.9629, 0.8616], ["Ti", 0.2141, 0.6728, 0.83], ["O", 0.3152, 0.3461, 0.8913], ["O", 0.3844, 0.8001, 0.741], ["O", 0.1251, 0.2931, 0.8063], ["O", 0.8453, 0.0793, 0.642], ["O", 0.8163, 0.5104, 0.9402], ["O", 0.878, 0.9272, 0.4626], ["O", 0.4446, 0.3721, 0.6013], ["Al", 0.3555, 0.6931, 0.5368], ["Ti", 0.496, 0.351, 0.9126], ["Al", 0.208, 0.7988, 0.7254], ["Ti", 0.27, 0.2571, 0.846], ["O", 0.8932, 0.5635, 0.8502], ["O", 0.0544, 0.6941, 0.5809], ["O", 0.1098, 0.1441, 0.9816], ["O", 0.5048, 0.9806, 0.4945], ["O", 0.804, 0.6131, 0.536], ["O", 0.9987, 0.068, 0.8133], ["O", 0.908, 0.3279, 0.8726], ["O", 0.6207, 0.1234, 0.9794], ["O", 0.5944, 0.5604, 0.5788], ["O", 0.8336, 0.8067, 0.8717], ["O", 0.9072, 0.7045, 0.7806], ["Ti", 0.5562, 0.4652, 0.6214], ["O", 0.2428, 0.987, 0.9466], ["O", 0.5248, 0.5402, 0.6759], ["Ti", 0.7488, 0.2121, 0.6589], ["O", 0.7158, 0.6732, 0.7138], ["Ti", 0.2336, 0.9831, 0.6363], ["O", 0.2983, 0.6722, 0.5902], ["O", 0.0409, 0.2885, 0.7066], ["O", 0.7865, 0.253, 0.7127], ["O", 0.6319, 0.6799, 0.8906], ["O", 0.175, 0.9909, 0.5665], ["Al", 0.9389, 0.4106, 0.9218], ["O", 0.7686, 0.9791, 0.9436], ["O", 0.2164, 0.4128, 0.5629], ["O", 0.3999, 0.9778, 0.6267], ["O", 0.2531, 0.9448, 0.6964], ["Ti", 0.3695, 0.0006, 0.7398], ["O", 0.3242, 0.5649, 0.5075], ["O", 0.6591, 0.7633, 0.8024], ["O", 0.6003, 0.5436, 0.4819], ["O", 0.1453, 0.8493, 0.6261], ["O", 0.5934, 0.2249, 0.8929], ["Ti", 0.6249, 0.0719, 0.9098], ["O", 0.3324, 0.3608, 0.8034], ["O", 0.6509, 0.1425, 0.461], ["O", 0.0341, 0.4556, 0.5023], ["O", 0.1314, 0.1803, 0.8764], ["Al", 0.581, 0.8834, 0.5279], ["O", 0.0652, 0.7475, 0.7059], ["O", 0.6907, 0.7936, 0.4993], ["O", 0.5051, 0.9859, 0.7075], ["O", 0.1833, 0.677, 0.7698], ["O", 0.1079, 0.079, 0.4787], ["Ti", 0.441, 0.6892, 0.6957], ["Al", 0.7044, 0.7288, 0.6617], ["Al", 0.1449, 0.0418, 0.9076], ["O", 0.3798, 0.6774, 0.8206], ["O", 0.6552, 0.9543, 0.5718], ["Al", 0.3832, 0.3132, 0.7522], ["O", 0.5406, 0.7723, 0.6601], ["O", 0.8753, 0.814, 0.5829], ["O", 0.7947, 0.6252, 0.6291], ["Al", 0.6687, 0.8155, 0.8599], ["Ti", 0.6033, 0.5041, 0.7332], ["O", 0.4414, 0.2715, 0.9607], ["Ti", 0.7949, 0.9482, 0.601], ["Ti", 0.1032, 0.9416, 0.8226], ["O", 0.1209, 0.6438, 0.9868], ["O", 0.295, 0.4906, 0.959], ["O", 0.0473, 0.8683, 0.51], ["O", 0.0495, 0.2412, 0.565], ["O", 0.4356, 0.9473, 0.7956], ["O", 0.508, 0.6228, 0.7526], ["O", 0.8469, 0.3485, 0.4662], ["O", 0.4482, 0.5238, 0.8904], ["Ti", 0.5478, 0.968, 0.6519], ["Al", 0.925, 0.7133, 0.8392], ["O", 0.3559, 0.1596, 0.7438], ["O", 0.9457, 0.0193, 0.5759], ["Ti", 0.6485, 0.6344, 0.5272], ["Al", 0.1818, 0.4332, 0.7834], ["Ti", 0.1748, 0.1411, 0.5409], ["O", 0.6709, 0.9785, 0.8659], ["O", 0.9493, 0.4861, 0.5884], ["Al", 0.2988, 0.3205, 0.5996], ["O", 0.8956, 0.2898, 0.6308], ["O", 0.9392, 0.3085, 0.9642], ["Al", 0.891, 0.8926, 0.9181], ["Al", 0.681, 0.5372, 0.9074], ["O", 0.4555, 0.7389, 0.9499], ["O", 0.4954, 0.8279, 0.8574], ["O", 0.2909, 0.7986, 0.4994], ["Ti", 0.1775, 0.6763, 0.6265], ["O", 0.2215, 0.2695, 0.4972], ["O", 0.9447, 0.7987, 0.9594], ["O", 0.1147, 0.1018, 0.6421], ["O", 0.2878, 0.6993, 0.6789], ["Ti", 0.4807, 0.7768, 0.793], ["O", 0.4224, 0.3727, 0.4766], ["O", 0.8905, 0.3105, 0.7925], ["O", 0.5063, 0.7481, 0.5412], ["O", 0.6834, 0.4423, 0.861], ["O", 0.6462, 0.6384, 0.9857], ["O", 0.6929, 0.3773, 0.6382], ["Ti", 0.403, 0.9854, 0.8572], ["Ti", 0.1572, 0.3984, 0.6859], ["O", 0.4719, 0.015, 0.9094], ["Ti", 0.9829, 0.1469, 0.6144], ["O", 0.1784, 0.5182, 0.8338], ["Al", 0.2982, 0.4131, 0.5101], ["Ti", 0.0469, 0.8701, 0.5678], ["O", 0.0706, 0.7764, 0.8391], ["Ti", 0.0007, 0.2221, 0.8343], ["O", 0.2659, 0.4131, 0.7317], ["O", 0.0458, 0.4874, 0.7537], ["Ti", 0.9159, 0.3513, 0.7331], ["Ti", 0.2367, 0.5007, 0.9053], ["Al", 0.8962, 0.6487, 0.5807], ["O", 0.0823, 0.4727, 0.9145], ["O", 0.2434, 0.3094, 0.6514], ["O", 0.0083, 0.9757, 0.8968], ["O", 0.8772, 0.4749, 0.6934], ["O", 0.5278, 0.3671, 0.741], ["O", 0.2983, 0.1828, 0.5727], ["Al", 0.0551, 0.4054, 0.5554], ["O", 0.5998, 0.4385, 0.9422], ["Ti", 0.8151, 0.4337, 0.8304]]}, "definitions": "The barrier for holes is the channel's valence edge less the insulator's, and that for electrons is the insulator's conduction edge less the channel's. By our own rule, the glass's valence edge passes over one filled level for every 20 anions, which in oxides usually puts it 0.2 to 0.7 eV under the highest, and with nitrogen can put it further. Its conduction edge passes over up to as many empty levels that are spread over fewer than ten atoms.", "run_times": ["r²SCAN and HSE06 on the channel's crystal in our DFT code (8 atoms): 40 s on 16 vCPUs (AMD EPYC).", "melt, quench and vibrations of the glass with PET-MAD, 6 runs (112 atoms): 2,667 to 2,996 s each on 4 vCPUs (AMD EPYC).", "r²SCAN relaxation of the glass in our DFT code, 6 runs (112 atoms): 187 to 575 s each on 16 vCPUs (AMD EPYC, Intel Xeon).", "levels of the glass in our DFT code, once with HSE06 and twice with dielectric-dependent PBE0, 6 runs (112 atoms): 313 to 1,207 s each on 16 vCPUs (AMD EPYC, Intel Xeon).", "melt and quench of the insulator on the channel with PET-MAD, 10 runs (230 atoms): 1,176 to 1,997 s each on 16 vCPUs (AMD EPYC).", "r²SCAN relaxation of the stack in our DFT code, 10 runs (230 atoms): 217 to 369 s each on 16 vCPUs (AMD EPYC, Intel Xeon)."]}